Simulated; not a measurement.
{"material": "amorphous Sb₅₈Se₂₉Te₁₃", "family": "selector and phase-change alloys", "design": {"base": "Sb", "second": "Se", "second_percent": 29, "third": "Te", "third_percent": 13, "fourth": null, "fourth_percent": 0}, "nominal_atomic_percent": {"Sb": 58.0, "Se": 29.0, "Te": 13.0}, "method": "One cell of this glass, which learned potentials quenched from the melt and DFT then relaxed. One cell's values scatter about the glass's. The melts were cooled under a load, which was chosen to bring six trial glasses near their measured densities. So fast a quench leaves more disorder than a real glass has, and the composition may really crystallise or unmix. VASP then calculated the cells in r²SCAN+rVV10 at one k-point, without spin. A cell counts as relaxed if no force is over 0.15 eV/Å. A learned potential proposes how the ions follow a strain or a field, and directions in which it slides are pinned. That can leave one cell's modulus a fifth too high. The moduli are Voigt's averages, an upper bound. Neighbours are counted within 0.4 Å of the sum of their covalent radii but not across four-membered rings, and their means are over the atoms. The mean bond length averages each kind of bond's median. The formation energy is from the elements' crystals and molecules, whose runs had their own cutoff and k-meshes, with no correction. The electrons' responses are plain r²SCAN's. The spectrum is of independent electrons on a finer mesh, with the empty bands raised by HSE06's shift. Tauc's line is fitted where α is 100,000 to 400,000 per cm. The index is at 1550 nm, from that spectrum alone. The index leaves out the defects' absorption, below the Tauc gap or under 0.25 eV in r²SCAN. A nearly gapless cell's index can be a fifth from the others'.", "check_against_measurements": {"summary": "Against measurements on chalcogenide films and glasses, this method's mean error, and its root-mean-square error in a change, were: density 3% low and 4% (32 cases, and 1 with no value); Young's modulus 14% low and 20% (32 cases); index 7% high and 11% (18 cases); dielectric constant κ 4% high and 24% (8 cases, and 2 with no value); Tauc gap 22% low and 29% (27 cases). Over amorphous materials of all sorts, they were 1% high and 2% for 50 bond lengths, and 1% high and 13% for 53 coordination numbers. Between like materials the Tauc gap did no better than predicting no change. There were too few cases to judge dielectric constant κ. No formation energy or thermal conductivity was compared.", "properties": {"density": {"bar": "met", "least_change_taken_as_resolved": "10%"}, "Young's modulus": {"bar": "missed, with an error in a change of 20%, against a bar of 13% and 44% for predicting no change", "least_change_taken_as_resolved": "22%"}, "refractive index": {"bar": "missed, with an error in a change of 11%, against a bar of 3.5% and 22% for predicting no change", "least_change_taken_as_resolved": "13%"}, "mean bond length": {"bar": "missed, with an error in a change of 2.7% among films, against a bar of 2% and 22% for predicting no change", "least_change_taken_as_resolved": "4%"}, "mean coordination number": {"bar": "missed, with an error in a change of 13% (15% among films), against a bar of 10% and 69% for predicting no change", "least_change_taken_as_resolved": "17%"}}, "failed": {"Tauc gap, between like materials": "an error in a change of 29%, against a bar of 9% and 24% for predicting no change"}}, "atoms_in_the_cell": {"Sb": 58, "Se": 29, "Te": 13}, "density_g_per_cm3": 5.704, "youngs_modulus_gpa": 20.4, "mean_coordination": 2.7, "mean_bond_length_angstrom": 2.799, "formation_energy_ev_per_atom": -0.031, "static_dielectric_constant": 41.749, "refractive_index": 5.154, "tauc_gap_ev": 0.48, "bulk_modulus_gpa": 17.233, "shear_modulus_gpa": 7.83, "electronic_dielectric_constant": 21.767, "hse06_gap_between_levels_at_gamma_ev": 0.862, "failures": [], "structure_from_the_learned_potential": {"cubic_cell_side_angstrom": 14.563, "positions_angstrom": {"Sb": [[1.277, 1.656, 6.395], [5.857, 0.305, 9.744], [4.826, 10.232, 3.578], [9.03, 6.164, 0.707], [0.661, 5.491, 6.831], [9.298, 5.03, 4.918], [9.15, 6.139, 10.324], [6.962, 11.438, 6.133], [4.628, 6.76, 10.787], [13.493, 7.641, 11.624], [11.01, 1.561, 6.27], [6.258, 1.273, 6.186], [2.212, 4.622, 0.031], [14.563, 9.605, 8.452], [14.444, 9.831, 0.258], [9.19, 8.958, 3.782], [3.531, 0.319, 14.562], [2.326, 1.917, 2.103], [8.723, 3.627, 11.714], [6.792, 4.985, 13.579], [5.218, 2.762, 2.192], [0.555, 12.816, 3.492], [10.56, 11.291, 6.891], [13.615, 1.821, 11.989], [6.326, 3.205, 10.185], [12.688, 12.07, 0.229], [6.665, 5.934, 8.841], [10.45, 12.038, 12.861], [4.804, 13.038, 1.951], [9.337, 8.808, 14.188], [2.348, 8.697, 6.871], [12.656, 11.474, 11.062], [13.201, 4.776, 4.914], [12.65, 7.866, 5.263], [2.72, 11.137, 5.379], [2.742, 6.503, 3.345], [11.655, 4.663, 13.475], [9.697, 0.859, 10.555], [14.537, 13.604, 7.058], [1.81, 11.853, 1.074], [10.962, 12.981, 9.197], [1.739, 0.212, 10.118], [4.199, 10.951, 12.805], [4.786, 8.392, 14.079], [8.572, 11.961, 3.626], [5.649, 11.438, 10.283], [0.859, 5.049, 10.681], [4.569, 4.856, 6.486], [7.181, 6.925, 2.771], [11.257, 4.376, 6.976], [4.791, 5.471, 1.29], [7.508, 7.607, 12.269], [11.796, 8.62, 2.506], [11.099, 2.141, 2.195], [8.468, 0.255, 0.439], [6.944, 9.401, 1.159], [13.284, 10.63, 6.079], [6.837, 8.777, 7.901]], "Se": [[2.563, 4.253, 4.79], [0.883, 8.2, 4.634], [10.482, 13.067, 5.012], [10.636, 14.146, 1.812], [7.759, 13.408, 7.482], [10.925, 0.135, 12.811], [3.93, 14.332, 11.444], [0.35, 14.005, 12.198], [12.852, 0.196, 8.708], [2.874, 5.885, 9.083], [12.342, 4.5, 11.037], [6.251, 3.698, 4.892], [4.635, 4.37, 12.019], [11.457, 9.153, 10.868], [1.593, 12.471, 8.731], [4.59, 12.509, 6.536], [5.633, 1.806, 14.266], [12.672, 7.038, 14.032], [12.384, 11.261, 2.686], [1.816, 6.466, 12.797], [9.388, 2.191, 4.236], [7.666, 14.153, 11.523], [3.26, 9.221, 1.703], [9.02, 2.765, 0.703], [13.392, 2.828, 14.416], [0.113, 3.313, 8.214], [0.748, 5.824, 1.826], [1.544, 2.767, 11.797], [4.508, 9.406, 9.017]], "Te": [[6.977, 0.029, 3.004], [0.123, 14.341, 1.1], [11.09, 5.493, 2.624], [8.185, 10.204, 10.18], [5.197, 7.679, 5.336], [9.746, 7.723, 6.248], [13.411, 1.68, 4.574], [0.785, 9.837, 12.169], [6.325, 12.233, 14.145], [13.238, 7.061, 8.293], [8.248, 2.33, 7.916], [2.911, 0.004, 4.137], [3.967, 2.117, 7.8]]}}, "structure_relaxed_by_dft": {"cubic_cell_side_angstrom": 14.744, "positions_angstrom": {"Sb": [[1.083, 1.744, 6.625], [6.045, 0.415, 10.055], [4.826, 10.055, 3.808], [9.264, 6.283, 0.727], [0.59, 5.51, 7.095], [9.454, 5.161, 4.915], [9.241, 6.224, 10.388], [7.032, 11.661, 6.214], [4.77, 6.946, 10.784], [13.462, 7.668, 11.674], [11.041, 1.652, 6.386], [6.801, 1.246, 6.259], [2.326, 4.597, 0.127], [14.603, 9.682, 8.416], [14.61, 9.821, 0.238], [9.202, 9.134, 4.0], [3.591, 0.514, 0.127], [2.762, 2.1, 2.404], [8.837, 3.718, 11.852], [7.084, 4.963, 13.866], [5.606, 2.895, 2.363], [0.731, 13.149, 3.424], [10.596, 11.364, 7.024], [13.914, 1.934, 12.08], [6.401, 3.329, 10.352], [12.902, 12.132, 0.104], [6.809, 6.1, 8.796], [10.574, 12.205, 13.123], [4.674, 13.171, 1.802], [9.435, 8.856, 14.198], [1.999, 8.702, 6.701], [12.601, 11.609, 11.126], [13.455, 4.817, 4.894], [12.875, 8.148, 5.067], [2.7, 11.202, 5.425], [2.852, 6.465, 3.439], [11.831, 4.644, 13.612], [9.94, 0.882, 10.897], [14.581, 13.886, 7.237], [1.801, 11.987, 0.992], [10.951, 13.152, 9.286], [1.933, 0.293, 10.181], [4.104, 10.919, 12.98], [4.934, 8.497, 14.366], [8.559, 12.199, 3.633], [5.53, 11.357, 10.43], [0.974, 5.319, 11.081], [4.508, 4.598, 6.692], [7.378, 7.196, 2.722], [11.439, 4.467, 6.94], [4.809, 5.504, 1.452], [7.592, 7.517, 12.417], [11.711, 8.952, 2.492], [11.16, 1.93, 2.254], [8.306, 0.308, 0.456], [7.118, 9.675, 1.074], [13.277, 10.798, 6.087], [7.01, 8.895, 7.96]], "Se": [[2.56, 4.219, 4.964], [0.689, 8.643, 4.363], [10.54, 13.09, 5.076], [10.525, 14.203, 1.841], [7.709, 13.692, 7.609], [11.241, 0.065, 13.036], [4.039, 14.515, 11.61], [0.454, 14.307, 12.205], [12.842, 0.205, 8.856], [2.823, 5.922, 9.265], [12.416, 4.53, 11.139], [6.335, 3.861, 5.036], [4.874, 4.562, 12.153], [11.488, 9.265, 10.801], [1.566, 12.771, 8.799], [4.59, 12.546, 6.617], [5.848, 1.883, 14.522], [12.743, 7.066, 14.139], [12.415, 11.496, 2.571], [2.048, 6.546, 13.167], [9.487, 2.194, 4.305], [7.896, 14.335, 11.8], [3.354, 9.087, 1.836], [9.164, 2.75, 0.778], [13.646, 2.884, 14.538], [14.573, 3.345, 8.368], [0.845, 5.834, 1.897], [1.632, 2.921, 11.891], [4.543, 9.396, 8.972]], "Te": [[6.904, 14.645, 2.991], [0.436, 14.528, 0.972], [11.319, 5.495, 2.68], [8.125, 10.3, 10.48], [5.414, 7.779, 5.462], [9.848, 7.73, 6.38], [13.778, 1.923, 4.557], [0.674, 9.757, 12.281], [6.16, 12.471, 14.133], [13.328, 7.108, 8.442], [8.631, 2.475, 8.077], [3.014, 0.014, 4.313], [4.348, 1.813, 7.711]]}}, "run_times": ["melt and quench on a learned NEP in LAMMPS, and an anneal on PET-MAD-S 1.6, 6 runs (100 atoms): 658 to 1,168 s each on 4 vCPUs (AMD EPYC, Intel Xeon).", "r²SCAN+rVV10 relaxation in VASP, 6 runs (100 atoms): 590 to 2,061 s each on 16 vCPUs (AMD EPYC, Intel Xeon).", "r²SCAN response to a field in VASP, with no result: 78 s on 16 vCPUs (Intel Xeon).", "r²SCAN+rVV10 elastic constants in VASP, 6 runs (100 atoms): 988 to 1,700 s each on 16 vCPUs (AMD EPYC, Intel Xeon).", "HSE06 levels in VASP, 4 runs (100 atoms): 143 to 325 s each on 16 vCPUs (AMD EPYC, Intel Xeon).", "r²SCAN optical spectrum in VASP, 4 runs (100 atoms): 562 to 771 s each on 16 vCPUs (AMD EPYC, Intel Xeon).", "r²SCAN response to a field in VASP, 3 runs (100 atoms): 2,690 to 4,332 s each on 16 vCPUs (AMD EPYC, Intel Xeon).", "r²SCAN+rVV10 force constants in VASP, 3 runs (100 atoms): 600 to 762 s each on 16 vCPUs (AMD EPYC, Intel Xeon)."]}